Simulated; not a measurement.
{"material": "amorphous SiO₂/largely crystalline HfO₂ with an oxide layer of 50% Sm and 50% Ti", "family": "dipole layers between amorphous silica and largely crystalline hafnia", "design": {"dopant": "Ti", "codopant": "Sm", "share": 50}, "added_cations_1e14_per_cm2": {"Sm": 3.63, "Ti": 3.63}, "method": "Learned potentials made this structure. NEP89 quenched the two films, and PET-MAD relaxed them, and then, with every mass set to 25 u, melted the middle of the stack at 5000 K, held it at 3200 K for 4.5 ps, cooled it to 1400 K in 9 ps and then to 100 K, and relaxed it. r²SCAN in our DFT code at 500 eV (PAW, Γ point, dipole correction) then relaxed it for up to 12 steps, towards 0.12 eV/Å. Atoms tagged 0 stayed where the potentials put them, and those tagged 2 moved as one body. The undoped stacks' and crystalline oxides' values were calculated beforehand in our DFT code, with the same PAW files. A threshold shift is the vacuum step of a blank, which is the same stack with a layer of HfO₂, less this stack's. The learned potential is poor for open 4f shells, so it melted Y in place of Sm, and only the DFT relaxation tells the two apart. There Sm is trivalent, with its 4f electrons held in the core, so their levels are left out of the gap.", "check_against_measurements": "This method missed its check: for six elements, differences between mean shifts were 0.32 V off, where 0.25 was allowed and predicting no change gives 0.44. That supports a large change's direction, and not its size. The other quantities are unchecked. No measured shift was compared for Sm. Measured with Ti alone, in other stacks: about +0.25 V for 1 nm of its oxide (Maeng et al., Applied Physics Letters 96, 082905, 2010).", "limits": "There is no silicon channel, gate metal or fixed charge, and the layer was put at the interface by hand. The potentials have no explicit long-range electrostatics. PET-MAD's energies favour large dipoles more than r²SCAN's do, so it probably exaggerates differences between layers. The slab's free faces can set its gap. The melt's height is fixed by an assumed volume for each oxide, which the added thickness mostly repeats.", "note": "This is one small glass. Its step scatters from glass to glass by 0.6 to 1.2 V, depending on the layer, so only the mean of many is a prediction. A state's shares are as our DFT code divides it among the atoms, and another division would give other shares.", "caution": "Some of these results are doubtful; see the notes after them.", "zero_of_the_shifts": "The blank only adds HfO₂ to HfO₂, which should shift nothing, yet its vacuum step lies 0.26 ± 0.05 V from that of the stack with no layer, for an unknown cause. So the zero of these shifts is unsure by about that much, and those from the blank were mostly more negative than the measured ones. This layer's mean shift is negative from the blank and positive from the stack with no layer, so the calculation doesn't show which way it moves a threshold.", "threshold_shift_of_all_cells_V": {"mean": -0.202, "standard_error": 0.065, "cells": 126, "mean_from_the_stack_with_no_layer": 0.062}, "r2SCAN": {"vacuum_step_hafnia_less_silica_eV": -1.085, "slab_gap_eV": 3.569, "highest_filled_state_shares": {"O": 0.94, "Si": 0.03, "Hf": 0.0, "Ti": 0.01, "Sm": 0.01}, "lowest_empty_state_shares": {"O": 0.22, "Si": 0.0, "Hf": 0.02, "Ti": 0.74, "Sm": 0.01}, "threshold_shift_V": -0.206, "largest_force_left_eV_per_angstrom": 0.073, "dopants": {"Sm": {"effective_coordination_number": 5.6, "oxygen_bond_angstrom": 2.358, "share_of_its_oxygens_on_Si": 0.32, "share_of_its_oxygens_on_Hf": 0.42}, "Ti": {"effective_coordination_number": 4.21, "oxygen_bond_angstrom": 1.868, "share_of_its_oxygens_on_Si": 0.24, "share_of_its_oxygens_on_Hf": 0.47}}, "Si_O_Si_bridges": 43, "oxygens_on_one_Si": 10, "O_O_bonds": 0}, "structure_from_the_learned_potentials": {"cell_angstrom": [10.5, 10.5, 29.0], "elements": "O Si O Si O O O Si Si Si Si O O O O O O O Si O O O O O O O O Si Si O O O Si Si Si Si O O O O O Si O Si Si O O Si O O O Si Si Si O O Si O O O O O O O O O O Si Si O O Si O O O Hf Hf O O O O Hf Hf O O Hf O O O Hf Hf O Hf O O O O O O Hf Hf Hf O Hf Hf O O O O O O O O O Hf Hf Hf O O O O Hf Hf O O O Hf O O Hf O Hf Hf O Hf O O O O Hf O O O O O O O O Ti O O Ti Sm Ti O O Sm O O O O Sm Sm O O Ti", "tags": "0001110010001000011100110010001011000011000011100001111111001111101111101221112211222212211111211122221112111111111222212222221111212121221222221111111111111111111111", "positions_angstrom": [[5.39, 8.342, 5.74], [2.246, 3.444, 5.824], [2.34, 6.485, 7.808], [3.588, 8.944, 10.87], [9.164, 5.2, 10.618], [7.872, 6.381, 13.36], [1.194, 2.421, 5.106], [0.856, 8.887, 6.322], [7.855, 4.486, 10.006], [4.861, 2.137, 6.438], [2.404, 6.354, 6.179], [0.125, 1.775, 7.431], [9.473, 9.758, 10.384], [1.341, 10.381, 5.885], [5.27, 7.155, 8.055], [6.27, 3.005, 6.45], [5.158, 4.375, 8.299], [3.253, 3.823, 9.938], [1.958, 1.008, 10.963], [5.268, 6.63, 12.641], [3.773, 2.955, 5.531], [7.704, 4.504, 8.334], [0.824, 0.246, 11.817], [3.5, 4.425, 12.664], [3.962, 6.274, 5.81], [1.108, 8.76, 7.92], [2.49, 8.017, 10.063], [6.443, 4.4, 7.303], [5.823, 9.786, 6.354], [7.312, 9.922, 5.765], [7.169, 0.416, 10.045], [1.628, 7.661, 5.584], [6.565, 5.741, 12.5], [6.784, 1.831, 10.687], [0.986, 2.712, 8.411], [5.941, 8.342, 8.911], [6.418, 5.698, 6.311], [5.719, 9.681, 7.982], [3.174, 0.008, 10.598], [9.917, 8.572, 12.682], [4.353, 1.982, 7.989], [0.433, 1.247, 5.928], [5.031, 0.62, 5.88], [8.786, 10.09, 6.317], [9.897, 9.972, 11.941], [5.043, 8.593, 10.236], [3.645, 8.808, 12.501], [1.553, 7.498, 8.821], [9.752, 8.802, 6.054], [9.444, 0.815, 5.466], [1.853, 4.984, 5.489], [2.617, 3.846, 11.451], [0.183, 5.12, 10.119], [7.411, 0.768, 13.359], [1.247, 4.708, 11.276], [2.488, 2.263, 11.882], [8.398, 2.447, 15.834], [5.376, 2.472, 10.256], [0.121, 3.906, 9.058], [8.699, 10.322, 7.933], [7.511, 8.37, 9.289], [6.724, 5.209, 10.938], [6.516, 1.701, 12.299], [0.416, 6.586, 9.489], [1.464, 1.709, 9.588], [2.088, 3.343, 7.423], [3.984, 0.853, 14.28], [8.227, 9.852, 9.396], [4.472, 3.163, 9.109], [7.943, 2.898, 10.369], [7.45, 1.791, 14.619], [5.295, 6.881, 6.454], [8.489, 1.237, 16.9], [7.792, 0.559, 23.89], [7.463, 9.309, 22.076], [4.624, 5.652, 19.722], [7.509, 0.375, 18.374], [8.724, 4.287, 20.402], [10.232, 0.564, 23.839], [4.935, 9.315, 21.88], [0.643, 7.515, 20.153], [2.227, 2.433, 19.361], [1.101, 4.059, 22.365], [2.541, 4.058, 23.892], [4.982, 7.564, 23.838], [8.937, 5.809, 23.465], [3.665, 1.049, 19.214], [7.791, 4.059, 23.894], [2.214, 2.309, 22.077], [9.511, 2.492, 19.912], [9.155, 7.487, 17.016], [3.227, 5.728, 18.161], [7.51, 4.404, 18.578], [6.11, 0.374, 20.236], [2.542, 0.558, 23.891], [0.922, 3.934, 20.227], [8.843, 0.486, 12.69], [0.884, 0.952, 20.121], [7.464, 2.31, 22.078], [3.686, 5.808, 23.466], [3.687, 9.308, 23.465], [6.351, 4.06, 22.366], [9.036, 9.089, 18.263], [10.16, 5.575, 19.683], [10.427, 9.563, 19.636], [2.214, 9.309, 22.077], [8.504, 6.177, 18.621], [3.44, 7.497, 20.094], [8.932, 0.516, 19.848], [2.093, 2.691, 17.446], [2.573, 5.209, 15.621], [6.142, 4.181, 20.243], [5.75, 1.584, 17.822], [5.996, 7.41, 20.211], [5.352, 2.233, 19.695], [1.1, 0.559, 22.366], [8.937, 2.31, 23.467], [10.232, 4.064, 23.836], [10.186, 2.316, 21.881], [4.196, 8.248, 15.034], [7.792, 7.559, 23.891], [1.101, 7.559, 22.363], [8.937, 9.309, 23.466], [2.541, 7.558, 23.889], [10.185, 9.318, 21.88], [10.185, 5.818, 21.88], [2.185, 7.523, 18.522], [9.819, 2.984, 15.354], [1.38, 9.323, 18.337], [7.235, 5.573, 15.204], [2.214, 5.808, 22.077], [4.961, 8.988, 19.701], [6.351, 7.559, 22.365], [3.768, 3.671, 19.768], [6.35, 0.558, 22.365], [7.169, 7.411, 16.267], [7.464, 5.808, 22.079], [10.232, 7.564, 23.836], [0.486, 6.387, 17.821], [3.686, 2.308, 23.467], [4.936, 2.315, 21.883], [4.981, 4.063, 23.838], [4.982, 0.561, 23.837], [4.935, 5.818, 21.882], [9.255, 5.869, 15.593], [10.017, 8.338, 15.464], [5.455, 10.085, 15.926], [1.06, 6.643, 13.763], [4.076, 4.894, 16.559], [6.473, 9.961, 13.508], [6.427, 4.432, 13.563], [5.451, 8.439, 16.574], [3.384, 6.564, 13.784], [9.967, 7.257, 14.006], [7.561, 2.412, 19.163], [4.008, 8.438, 17.819], [4.811, 2.903, 13.665], [7.542, 3.817, 16.409], [5.704, 5.194, 18.023], [6.31, 9.227, 18.183], [9.815, 3.78, 18.255], [0.57, 4.34, 16.432], [3.984, 1.244, 16.697], [5.142, 5.892, 15.501], [4.468, 3.192, 15.815], [4.692, 9.713, 13.99]]}, "structure_after_r2SCAN": {"cell_angstrom": [10.5, 10.5, 29.0], "elements": "O Si O Si O O O Si Si Si Si O O O O O O O Si O O O O O O O O Si Si O O O Si Si Si Si O O O O O Si O Si Si O O Si O O O Si Si Si O O Si O O O O O O O O O O Si Si O O Si O O O Hf Hf O O O O Hf Hf O O Hf O O O Hf Hf O Hf O O O O O O Hf Hf Hf O Hf Hf O O O O O O O O O Hf Hf Hf O O O O Hf Hf O O O Hf O O Hf O Hf Hf O Hf O O O O Hf O O O O O O O O Ti O O Ti Sm Ti O O Sm O O O O Sm Sm O O Ti", "tags": "0001110010001000011100110010001011000011000011100001111111001111101111101221112211222212211111211122221112111111111222212222221111212121221222221111111111111111111111", "positions_angstrom": [[5.39, 8.342, 5.74], [2.246, 3.444, 5.824], [2.34, 6.485, 7.808], [3.589, 8.914, 10.836], [9.171, 5.172, 10.63], [7.9, 6.259, 13.258], [1.194, 2.421, 5.106], [0.856, 8.887, 6.322], [7.876, 4.46, 9.981], [4.861, 2.137, 6.438], [2.404, 6.354, 6.179], [0.125, 1.775, 7.431], [9.506, 9.683, 10.329], [1.341, 10.381, 5.885], [5.27, 7.155, 8.055], [6.27, 3.005, 6.45], [5.158, 4.375, 8.299], [3.222, 3.756, 9.882], [1.951, 0.951, 10.934], [5.31, 6.591, 12.59], [3.773, 2.955, 5.531], [7.704, 4.504, 8.334], [0.849, 0.149, 11.781], [3.564, 4.339, 12.537], [3.962, 6.274, 5.81], [1.108, 8.76, 7.92], [2.498, 7.998, 10.038], [6.443, 4.4, 7.303], [5.823, 9.786, 6.354], [7.312, 9.922, 5.765], [7.187, 0.385, 9.975], [1.628, 7.661, 5.584], [6.573, 5.676, 12.4], [6.816, 1.792, 10.626], [0.986, 2.712, 8.411], [5.941, 8.342, 8.911], [6.418, 5.698, 6.311], [5.719, 9.681, 7.982], [3.198, -0.014, 10.577], [10.028, 8.384, 12.534], [4.353, 1.982, 7.989], [0.433, 1.247, 5.928], [5.031, 0.62, 5.88], [8.786, 10.09, 6.317], [9.948, 9.825, 11.886], [5.056, 8.592, 10.233], [3.59, 8.676, 12.436], [1.553, 7.498, 8.821], [9.752, 8.802, 6.054], [9.444, 0.815, 5.466], [1.853, 4.984, 5.489], [2.606, 3.779, 11.392], [0.185, 5.116, 10.121], [7.404, 0.53, 13.235], [1.261, 4.676, 11.257], [2.47, 2.207, 11.865], [8.365, 2.167, 15.659], [5.4, 2.47, 10.254], [0.121, 3.906, 9.058], [8.699, 10.322, 7.933], [7.514, 8.337, 9.261], [6.707, 5.199, 10.827], [6.572, 1.547, 12.21], [0.418, 6.581, 9.494], [1.447, 1.682, 9.578], [2.088, 3.343, 7.423], [4.014, 0.563, 14.12], [8.245, 9.806, 9.374], [4.491, 3.151, 9.101], [7.968, 2.872, 10.338], [7.332, 1.505, 14.529], [5.295, 6.881, 6.454], [8.536, 0.979, 16.737], [7.806, 0.264, 23.664], [7.478, 9.014, 21.851], [4.638, 5.387, 19.512], [7.526, 0.087, 18.18], [8.744, 3.992, 20.207], [10.247, 0.269, 23.614], [4.95, 9.02, 21.655], [0.667, 7.235, 19.938], [2.242, 2.136, 19.176], [1.116, 3.764, 22.14], [2.555, 3.763, 23.666], [4.996, 7.268, 23.613], [8.952, 5.514, 23.24], [3.681, 0.748, 19.059], [7.806, 3.764, 23.668], [2.229, 2.014, 21.852], [9.518, 2.212, 19.692], [9.156, 7.21, 16.862], [3.237, 5.489, 17.954], [7.524, 4.129, 18.394], [6.137, 0.085, 20.021], [2.556, 0.263, 23.666], [0.93, 3.637, 19.996], [8.883, 0.287, 12.669], [0.91, 0.642, 19.914], [7.478, 2.015, 21.853], [3.701, 5.513, 23.241], [3.702, 9.012, 23.24], [6.366, 3.765, 22.141], [9.004, 8.816, 18.088], [10.175, 5.291, 19.476], [10.424, 9.289, 19.429], [2.228, 9.014, 21.852], [8.511, 5.902, 18.46], [3.444, 7.232, 19.888], [8.947, 0.239, 19.652], [2.052, 2.335, 17.273], [2.607, 4.943, 15.43], [6.151, 3.908, 20.023], [5.764, 1.261, 17.622], [5.997, 7.122, 19.984], [5.369, 1.946, 19.481], [1.115, 0.264, 22.14], [8.952, 2.014, 23.242], [10.247, 3.769, 23.61], [10.201, 2.021, 21.656], [4.146, 8.064, 14.961], [7.807, 7.264, 23.665], [1.116, 7.264, 22.138], [8.951, 9.014, 23.24], [2.556, 7.262, 23.664], [10.2, 9.023, 21.654], [10.2, 5.523, 21.655], [2.193, 7.274, 18.317], [9.738, 2.691, 15.056], [1.342, 9.05, 18.094], [7.224, 5.31, 15.07], [2.228, 5.512, 21.851], [4.963, 8.72, 19.505], [6.366, 7.264, 22.14], [3.788, 3.389, 19.513], [6.365, 0.263, 22.139], [7.158, 7.124, 16.125], [7.479, 5.513, 21.854], [10.247, 7.269, 23.611], [0.477, 6.147, 17.611], [3.701, 2.013, 23.242], [4.951, 2.02, 21.657], [4.996, 3.768, 23.613], [4.997, 0.266, 23.612], [4.95, 5.523, 21.656], [9.216, 5.604, 15.462], [9.918, 8.108, 15.29], [5.634, 9.787, 15.695], [0.896, 6.278, 13.696], [4.097, 4.622, 16.394], [6.49, 9.707, 13.239], [6.469, 4.298, 13.368], [5.491, 8.178, 16.412], [3.299, 6.397, 13.668], [9.854, 7.034, 13.835], [7.561, 2.13, 18.963], [3.988, 8.273, 17.635], [4.821, 2.681, 13.516], [7.524, 3.536, 16.237], [5.723, 4.937, 17.811], [6.319, 8.937, 18.001], [9.783, 3.524, 18.041], [0.536, 4.11, 16.14], [3.913, 0.852, 16.54], [5.133, 5.627, 15.315], [4.446, 2.91, 15.705], [4.749, 9.45, 13.859]]}, "notes_on_the_results": {"known_limit": "Where our DFT code holds a lanthanide's 4f shell in the core, it uses pslibrary's PAW files with an added f projector. That projector was set by agreement with VASP, so a repeat in VASP isn't wholly independent. "}, "run_times": ["melt and quench of 2 cells with the learned potential PET-MAD, 64 runs (166 atoms): 2,433 to 7,972 s each on 4 vCPUs (AMD EPYC, Intel Xeon).", "r²SCAN relaxation in our DFT code, 128 runs (166 atoms): 126 to 1,040 s each on 16 vCPUs (AMD EPYC, Intel Xeon).", "HSE06 single point in our DFT code, 4 runs (166 atoms): 474 to 921 s each on 16 vCPUs (AMD EPYC)."]}